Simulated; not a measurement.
{"formula": "Ca2NbWO6", "space_group": "P2_1/c", "property": "orbital make-up of the electronic states", "method": {"name": "r²SCAN+U (U = 3 eV on W), with Löwdin's projections of the states", "program": "our DFT code", "known_error": "In our tests on eleven compounds of Cr to Ni, VASP's U, which acts on other orbitals than our DFT code's, gave the d states 1 to 9 points more of the valence edge, in one made the lowest empty state another band's, and moved the d states' centre up by up to 0.4 eV and the anion's p down by up to 0.6 in the five where those were compared, while another choice of orbitals often changes a share by 10 to 60% of itself."}, "notes": ["Our DFT code projects the states on free atoms' orbitals, made orthogonal by Löwdin's method, and our own script averages over energy, so counts and shares are approximate.", "A shell's centre is the mean energy of the middle 80% of its filled states, over all its element's atoms, and its marks are the means around their 10% and 90% points. Its count includes its share of the bonds, so a formally empty shell has one too.", "What a shell has below the lowest energy that is counted, as in the 2s bands of N, O and F, is left out, so its count can be short.", "Energies are from the valence-band top, and states are counted down to −12 eV. A shell may have gaps between its marks, so its centre is a mean and needn't be a level. Weight in a distant band can pull a mark far out, and the centre too.", "The U lowers the filled states of the shell that it acts on and raises the empty ones, so these figures depend on its size.", "The shares of the highest filled and the lowest empty state are means over any states that are degenerate with them. Those within 0.3 eV can differ, since a flatter band nearby can outweigh that state.", "The rest of the states lies in shells that aren't named, such as most elements' outer s, or in no orbital, as between the atoms. Most metals' empty p shells aren't projected on, so their neighbours' counts and shares take in part of that weight.", "The empty d shell of Ca is projected on for the shares, and not for the counts.", "The d shell of Ca is wide enough to take in part of the neighbours' states, so its weight in the filled states can be too high.", "These states are calculated without spin–orbit coupling, which would split W 5d.", "The remaining notes are on the crystal's structure and ground state.", "The gap in r²SCAN+U may be too narrow, but a U on Mo or W can also open a gap in a crystal that is really a metal.", "The magnetic orders were compared without spin–orbit coupling, which is strong on W, and can change which is lowest.", "r²SCAN+U can choose the wrong magnetic order, or give one to a crystal that really has none."], "caution": "The crystal's structure or ground state is in some doubt; see the notes after the results.", "structure": {"cell": {"a": 5.48, "b": 5.682, "c": 9.602, "beta": 125.04}, "sites": [["Ca", "4e", 0.2401, 0.0526, 0.7523], ["Nb", "2a", 0, 0, 0], ["W", "2d", 0.5, 0, 0.5], ["O", "4e", 0.1364, 0.2109, 0.4452], ["O", "4e", 0.2485, 0.6935, 0.4538], ["O", "4e", 0.3403, 0.0368, 0.243]], "relaxed_in": "r²SCAN+U (U = 3 eV on W)", "starting_structure": "a guess, made by putting other elements into a known structure and scaling its cell"}, "values": {"filled_shells": {"Nb 4d": {"electrons_per_atom": 2.6, "centre_eV": -5.86, "lower_mark_eV": -7.0, "upper_mark_eV": -2.5}, "W 5d": {"electrons_per_atom": 4.0, "centre_eV": -3.25, "lower_mark_eV": -6.7, "upper_mark_eV": -0.2}, "O 2p": {"electrons_per_atom": 5.1, "centre_eV": -4.56, "lower_mark_eV": -6.6, "upper_mark_eV": -3.0}}, "shares_within_0.3_eV_of_the_valence_band_top_percent": {"W 5d": 59, "O 2p": 33, "Nb 4d": 3, "Ca 3d": 2, "the rest": 2}, "shares_within_0.3_eV_of_the_conduction_band_bottom_percent": {"Nb 4d": 64, "W 5d": 17, "O 2p": 12, "Ca 3d": 4, "the rest": 3}, "shares_of_the_highest_filled_state_percent": {"W 5d": 57, "O 2p": 38, "Nb 4d": 3, "Ca 3d": 1, "the rest": 2}, "shares_of_the_lowest_empty_state_percent": {"Nb 4d": 64, "W 5d": 21, "O 2p": 8, "Ca 3d": 4, "the rest": 3}}, "ground_state": {"method": "r²SCAN+U", "program": "our DFT code", "energy_above_hull_meV_per_atom": 63, "magnetic_order": "antiferromagnetic"}, "notes_on_the_results": {"notes": ["The remaining notes are on the crystal's structure and ground state.", "The lowest calculated mixture of competing phases rests on the fitted energy of W, with which that metal's compounds are usually off by 0.1 eV for each of its atoms, and seldom by over 0.3. Alloys and other metal-rich compounds of W are left out in r²SCAN+U, and one of them might lower the mixture.", "In rougher runs, whose k-points may differ, another magnetic order has nearly the lowest one's energy, and a gap in r²SCAN+U that is about 0.4 eV wider.", "A non-collinear magnetic order, of which none was calculated, is likely to be lower."]}, "run_times": {"this_property": ["Our DFT code, r²SCAN+U single point with density of states, 2 runs (20 atoms, 100 k-points, 700-point k-mesh for the density of states, spin-polarised): 2.4 to 2.6 min each on 16 vCPUs (AMD EPYC).", "Of these, the runs added for the analysis of the shells (methods run: r²SCAN+U) used 38 vCPU-minutes.", "Of these, the runs added for the analysis of the band edges (methods run: r²SCAN+U) used 42 vCPU-minutes.", "A calculation may also rest on runs that weren't added for it."]}}